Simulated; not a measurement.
{"formula": "CuCl", "space_group": "F-43m", "property": "the gap, split-off energies, and Rashba and valley splittings of an insulator", "method": {"name": "a study of the band edges with spin–orbit coupling, starting from the crystal as relaxed in r²SCAN", "program": "dft", "settings": {"functional": "r2SCAN"}, "run_in": "r²SCAN with spin–orbit coupling", "as_run": ["The DFT code calculated the crystal again in r²SCAN with spin–orbit coupling, self-consistently and with no atom moved."], "in_general": "The DFT code finds the band edges self-consistently with spin–orbit coupling, on the ground state's structure. A Rashba or other linear coefficient is half the slope at which the spins' branches part, from where time reversal joins them. In r²SCAN, split-off energies lie typically 5% under the measurements in Carrier and Wei (arXiv:cond-mat/0403409). One giant Rashba splitting matches Sakano's photoemission (arXiv:1205.3005). The gaps are too narrow. The DFT code gives the levels and spins. Our own scripts take their differences and slopes, and take the crystal field out of a split-off energy by Hopfield's model."}, "notes": ["The DFT code calculated the crystal again in r²SCAN with spin–orbit coupling, self-consistently and with no atom moved."], "structure": {"cell": {"a": 5.357}, "sites": [["Cu", "4a", 0, 0, 0], ["Cl", "4c", 0.25, 0.25, 0.25]], "relaxed_in": "r²SCAN", "starting_structure": "a measured one from the Crystallography Open Database"}, "values": {"band_gap_with_spin–orbit_coupling_in_r²SCAN_in_eV": 0.9, "split-off_energy_of_the_valence_edge_in_r²SCAN_in_eV": 0.094, "spin_splitting_at_the_valence_edge_in_r²SCAN_in_meV": 0, "linear_coefficient_of_the_valence_edge's_spin_splitting_in_r²SCAN_in_eV_Å": 0, "share_of_Rashba's_pattern_in_the_valence_edge's_spins_in_r²SCAN_in_%": 0, "share_of_the_valence_edge's_spins_on_one_axis_in_r²SCAN_in_%": null, "overall_share_of_the_valence_edge's_spins_on_one_axis_in_r²SCAN_in_%": null, "split-off_energy_of_the_conduction_edge_in_r²SCAN_in_eV": null, "spin_splitting_at_the_conduction_edge_in_r²SCAN_in_meV": 0, "linear_coefficient_of_the_conduction_edge's_spin_splitting_in_r²SCAN_in_eV_Å": 0, "share_of_Rashba's_pattern_in_the_conduction_edge's_spins_in_r²SCAN_in_%": 0, "share_of_the_conduction_edge's_spins_on_one_axis_in_r²SCAN_in_%": null, "overall_share_of_the_conduction_edge's_spins_on_one_axis_in_r²SCAN_in_%": null, "valley_splitting_of_the_valence_edge_in_r²SCAN_in_meV": 0}, "notes_on_the_results": {"notes": ["Band gap with the coupling: 0.90 eV, direct, at Γ, against 0.97 eV without it.", "Without the coupling, the valence edge at Γ is a threefold level. With it, the edge there is twofold, counting spins, and a fourfold level lies 94 meV lower, which is the split-off energy. The coupling has the reverse of its sign in p orbitals, so papers often give this energy a minus sign.", "Without the coupling, the conduction edge isn't a threefold level that lies clear of the other bands, so it gets no split-off energy.", "Spins at the valence edge: the band's two branches lie within 1 meV of each other. Near Γ they have no splitting that is linear in k, or one with a coefficient under 0.05 eV Å.", "Spins at the conduction edge: the band's two branches lie within 1 meV of each other. Near Γ they have no splitting that is linear in k, or one with a coefficient under 0.05 eV Å."]}, "run_times": {"this_calculation": ["r²SCAN+SOC single point with band energies (2 atoms, 7×7×7 k-mesh, with a search for the band edges over many further k-points): 7 s on 4 vCPUs (Intel Xeon)."]}}